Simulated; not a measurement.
{"formula": "Ti2I5Br", "space_group": "Amm2", "property": "effective masses", "method": {"name": "r²SCAN+U+rVV10 without spin–orbit coupling or phonons, as the bare bands' conductivity masses, averaged over each edge's carriers at 300 K", "program": "The DFT code and BoltzTraP2 26.3.1"}, "notes": ["A carrier's mass is the harmonic mean over directions.", "The distance to the next band is the least at one k-point, among the states within 0.1 eV of the edge.", "The masses are averaged over magnetic domains.", "Spin–orbit coupling on its heavy atoms can change the masses markedly.", "The moments are held in their order, which a real crystal may have lost at 300 K. Another order, even of nearly the same energy, can halve or double a heavy mass.", "These masses can depend strongly on the U, and with the same U two codes differed by a quarter in one of our tests. Real carriers in such a crystal may hop as small polarons, which are left out.", "The remaining notes are on the crystal's structure and ground state.", "In our tests on five chlorides and bromides, the gap in r²SCAN with a U was up to 1.5 eV too narrow.", "r²SCAN+U+rVV10 can choose the wrong magnetic order, or give one to a crystal that really has none.", "A U can give moments to a compound with one d electron that really has none, as it does the metal SrVO₃, and VO₂, whose ions really pair."], "caution": "Some of these results are doubtful; see the notes after them.", "values": {"electron_mass_mₑ": 3.5, "electron_masses_by_direction_mₑ": {"along b": 1.8, "along c": 5.0, "along a": 12}, "electron_density_of_states_mass_mₑ": 3.3, "effective_density_of_conduction_states_at_300_K_per_cm3": 1.5e+20, "distance_to_the_next_conduction_band_of_its_spin_eV": 0.01, "hole_mass_mₑ": 4.1, "hole_masses_by_direction_mₑ": {"along a": 2.1, "along b": 5.1, "along c": 18}, "hole_density_of_states_mass_mₑ": 4.7, "effective_density_of_valence_states_at_300_K_per_cm3": 2.6e+20, "distance_to_the_next_valence_band_of_its_spin_eV": 0.14}, "structure": {"cell": {"a": 6.628, "b": 12.375, "c": 7.025}, "sites": [["Ti", "4c", 0.2586, 0, 0], ["I", "2a", 0, 0, 0.3177], ["I", "4d", 0, 0.1556, 0.833], ["I", "4e", 0.5, 0.1605, 0.1672], ["Br", "2b", 0.5, 0, 0.7091]], "relaxed_in": "r²SCAN+U+rVV10 (U = 1.4 eV on Ti)", "starting_structure": "a calculated one from the Open Quantum Materials Database"}, "ground_state": {"method": "r²SCAN+U+rVV10", "program": "dft", "energy_above_hull_meV_per_atom": 26, "magnetic_order": "antiferromagnetic"}, "notes_on_the_results": {"notes": ["The magnetic cell is twice as large as the crystal's primitive cell. That folds the bands, so the next band can be the same one, brought from another wavevector."], "on_the_method": {"known_error": "We have no test on magnets or on bands as narrow as its electrons' and holes', whose masses depend strongly on the functional and the U, and whose real carriers often hop as small polarons."}}, "run_times": {"this_property": ["r²SCAN+U+rVV10 single point with band energies, 5 runs (16 atoms, 96 k-points, spin-polarised): from 62 s (bands at 56 k-points) to 8.1 min (bands at 268 k-points) on 16 vCPUs (Intel Xeon), summing to 24 min.", "BoltzTraP2, band interpolation and Boltzmann transport (16 atoms, 20 bands, 535 irreducible k-points): 10 s on 4 vCPUs (Intel Xeon).", "Together these used 6.3 vCPU-hours."]}}